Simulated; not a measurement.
{"formula": "K3VBr6", "space_group": "R-3c", "property": "effective masses", "method": {"name": "r²SCAN+U+rVV10 without spin–orbit coupling or phonons, as the bare bands' conductivity masses, averaged over each edge's carriers at 300 K", "program": "The DFT code and BoltzTraP2 26.3.1"}, "notes": ["A carrier's mass is the harmonic mean over directions.", "The distance to the next band is the least at one k-point, among the states within 0.1 eV of the edge.", "The moments are held in their order, which a real crystal may have lost at 300 K. Another order, even of nearly the same energy, can halve or double a heavy mass.", "Values are capped at 50 mₑ. A heavier mass is only rough, and the interpolation's noise can make it far too light.", "These masses can depend strongly on the U, and with the same U two codes differed by a quarter in one of our tests. Real carriers in such a crystal may hop as small polarons, which are left out.", "Coordinates of k are in the reciprocal axes of the conventional cell.", "The remaining notes are on the crystal's structure and ground state.", "In our tests on five chlorides and bromides, the gap in r²SCAN with a U was up to 1.5 eV too narrow.", "r²SCAN+U+rVV10 can choose the wrong magnetic order, or give one to a crystal that really has none."], "caution": "Some of these results are doubtful; see the notes after them.", "structure": {"cell": {"a": 12.399, "c": 14.382}, "sites": [["K", "18e", 0.3774, 0, 0.25], ["V", "6b", 0, 0, 0], ["Br", "36f", 0.0291, 0.1806, 0.3957]], "relaxed_in": "r²SCAN+U+rVV10 (U = 1 eV on V)", "starting_structure": "a guess, made by putting other elements into another crystal's structure, and relaxing or resizing it with learned potentials"}, "values": {"electron_mass_mₑ": "over 50", "electron_masses_by_direction_mₑ": {"in the ab plane": "over 50", "along c": "over 50"}, "electron_density_of_states_mass_mₑ": 16, "effective_density_of_conduction_states_at_300_K_per_cm3": 1.7e+21, "conduction_bottom_at": "zone-boundary point k = (0, 1, 0.5)", "distance_to_the_next_conduction_band_of_its_spin_eV": 1.21, "hole_mass_mₑ": 35, "hole_masses_by_direction_mₑ": {"in the ab plane": 30, "along c": "over 50"}, "hole_density_of_states_mass_mₑ": 22, "effective_density_of_valence_states_at_300_K_per_cm3": 2.6e+21, "valence_top_at": "near k = (0.07, 0.75, 0.09)", "distance_to_the_next_valence_band_of_its_spin_eV": 0.0}, "ground_state": {"method": "r²SCAN+U+rVV10", "program": "dft", "energy_above_hull_meV_per_atom": 0, "magnetic_order": "antiferromagnetic", "kind_of_order_is_decided_in_this_method": false}, "notes_on_the_results": {"notes": ["Electrons, whose edge lies at the zone-boundary point k = (0, 1, 0.5): 97 mₑ in the ab plane and 72 along c, with a harmonic mean of 87. Their density-of-states mass, with all bands and valleys, is 16.3 mₑ. At the edge's own wavevector, the next band of its spin lies 1.23 eV higher. Among the states within 0.1 eV of the edge, that vertical distance falls to about 1.21 eV.", "The valence band comes within 0.02 eV of its top at the zone-boundary point k = (0, 1, 0.5) too.", "Holes, whose edge lies at a point near k = (0.07, 0.75, 0.09): 29.8 mₑ in the ab plane and 51 along c, with a harmonic mean of 34.6. Their band comes within 0.02 eV of that edge at the zone-boundary point k = (0, 1, 0.5), where the gap counts as direct. Their density-of-states mass, with all bands and valleys, is 21.8 mₑ. At the edge's own wavevector, the next band of its spin lies 0.02 eV lower. Among the states within 0.1 eV of the edge, that vertical distance falls to zero.", "HSE06 puts the conduction bottom at zone-boundary point k = (0.5, 0.5, 0), so the electrons' masses may differ from these.", "HSE06 puts the valence top at zone-boundary point k = (0.5, 0.5, 0), so the holes' masses may differ from these.", "The gap of these bands, 1.63 eV, is well under HSE06's, 2.90, but HSE06 can overstate the gaps of such compounds, so either may be the nearer.", "The remaining notes are on the crystal's structure and ground state.", "An estimate puts this formula's other structure higher. It rests on a stored DFT result in the DFT code's r²SCAN+U, shifted by a fit to the scale of the DFT code's r²SCAN+U+rVV10. Only the shift depends on a structure that a learned potential relaxed.", "The magnetic order is undecided, since the lowest states are too close to rank with confidence. The spins lie 7.2 Å or more apart and hardly couple, so they would be paramagnetic at all but the lowest temperatures.", "The gap depends on the order: in r²SCAN+U+rVV10 and on the same k-points, another state, with a net moment of 2.0 μB per formula unit, has a gap that is 0.12 eV narrower."], "on_the_method": {"known_error": "We have no test on magnets or on bands as narrow as its electrons' and holes', whose masses depend strongly on the functional and the U, and whose real carriers often hop as small polarons."}}, "run_times": {"this_property": ["r²SCAN+U+rVV10 single point with band energies, 5 runs (20 atoms, 80 k-points, spin-polarised): from 36 s (bands at 20 k-points) to 2.1 min (bands at 320 k-points) on 16 vCPUs (Intel Xeon), summing to 6.9 min.", "BoltzTraP2, band interpolation and Boltzmann transport (20 atoms, 20 bands, 76 irreducible k-points): 4 s on 4 vCPUs (Intel Xeon).", "Together these used 1.8 vCPU-hours."]}}